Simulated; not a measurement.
{"formula": "C16H14BrCuN2O", "space_group": "P-1", "property": "refractive index and optical absorption", "method": {"name": "r²SCAN+rVV10 by independent particles, moved to HSE06's gap, without excitons, local fields, phonons or spin–orbit coupling", "program": "dft", "known_error": "In our tests on three crystals of molecules or rare-gas atoms the refractive index was 6 to 9% too high, partly because their relaxed cells are denser than the measured ones."}, "notes": ["The onsets rest on HSE06's gap, which is too narrow in such crystals, and leave out excitons, which lower a real edge and so take back much of that error, or reverse it. In our two tests, that gap lay 0.3 and 0.4 eV above the measured edge of absorption.", "Coordinates of k are in the reciprocal axes of the conventional cell.", "The remaining notes are on the crystal's structure and ground state.", "r²SCAN binds monovalent Cu in oxides too weakly against divalent Cu and the metal, by about 0.1 eV for each Cu atom in our test against measurement. So it makes Cu₂O unstable against CuO and Cu, though the real one is stable. r²SCAN binds monovalent Cu in halides too weakly against divalent Cu and the metal, by 0.3 to 0.5 eV for each Cu atom in our tests against measurement. So it makes the real CuCl, CuBr and CuI unstable, and halides with less Cu too stable.", "r²SCAN+rVV10 puts Cu's and Ag's filled d levels too high, so such a compound's gap is typically 0.6 to 1.1 eV too narrow, and can close."], "values": {"refractive_index_at_long_wavelengths": 1.95, "electronic_permittivity": 3.81, "refractive_index_at_589_nm": 2.53, "refractive_index_at_589_nm_by_polarisation": {"at 32° from b": 1.7, "at 58° from a": 2.13, "at 27° from c": 3.43}, "birefringence_at_long_wavelengths": 0.516, "birefringence_at_589_nm": 1.727, "abbe_number": null, "onset_of_direct_absorption_at_1_per_μm_eV": 1.63, "onset_above_band_gap_eV": 0.05, "onset_of_direct_absorption_at_10_per_μm_eV": 2.18, "direct_absorption_at_589_nm_per_μm": 0.22, "efficiency_of_an_ideal_solar_cell_0.5_μm_thick_by_direct_absorption_percent": 18.9}, "structure": {"cell": {"a": 8.474, "b": 9.137, "c": 10.123, "alpha": 90.68, "beta": 97.64, "gamma": 114.71}, "sites": [["N", "2i", 0.1562, 0.4238, 0.0158], ["N", "2i", 0.3008, 0.652, 0.7469], ["H", "2i", 0.0046, 0.3159, 0.1646], ["H", "2i", 0.0783, 0.7792, 1.0014], ["H", "2i", 0.0728, 0.0803, 0.8539], ["H", "2i", 0.0973, 0.1452, 0.6916], ["H", "2i", 0.1028, 0.2015, 0.0962], ["H", "2i", 0.1646, -0.0053, 0.7462], ["H", "2i", 0.1848, 0.8288, 0.3869], ["H", "2i", 0.2868, 0.0902, 0.5188], ["H", "2i", 0.3268, 0.8088, 0.1947], ["H", "2i", 0.3275, 0.4407, 0.2755], ["H", "2i", 0.3478, 0.1456, 0.0245], ["H", "2i", 0.3696, 0.3525, 0.6467], ["H", "2i", 0.4322, 0.9469, 0.8714], ["H", "2i", 0.4668, 0.6661, 0.544], ["Cu", "2i", 0.1033, 0.5335, 0.6109], ["C", "2i", 0.0391, 0.2823, 0.0724], ["C", "2i", 0.1328, 0.4609, 0.8871], ["C", "2i", 0.1591, 0.1075, 0.7777], ["C", "2i", 0.2897, 0.9355, 0.3588], ["C", "2i", 0.2946, 0.6067, 0.8679], ["C", "2i", 0.3216, 0.5326, 0.0811], ["C", "2i", 0.3394, 0.2351, 0.8296], ["C", "2i", 0.3473, 0.0825, 0.4327], ["C", "2i", 0.3694, 0.9246, 0.2496], ["C", "2i", 0.3972, 0.5301, 0.2098], ["C", "2i", 0.4108, 0.6493, 0.9945], ["C", "2i", 0.4189, 0.2357, 0.9597], ["C", "2i", 0.4329, 0.3522, 0.7471], ["C", "2i", 0.4409, 0.7912, 0.7146], ["C", "2i", 0.4838, 0.2188, 0.398], ["C", "2i", 0.4967, 0.9393, 0.7877], ["O", "2i", 0.0044, 0.391, 0.8006], ["Br", "2i", 0.0825, 0.3294, 0.4525]], "relaxed_in": "r²SCAN+rVV10", "starting_structure": "a measured one from the Crystallography Open Database"}, "ground_state": {"method": "r²SCAN+rVV10", "program": "dft", "energy_above_hull_meV_per_atom": 196, "magnetic_order": "none"}, "notes_on_the_results": {"notes": ["Every transition is moved up by 0.94 eV, which makes the least direct gap 1.60 eV, as in HSE06. The band gap in HSE06 is 1.57 eV, and without phonons nothing is absorbed between the two.", "The transition across r²SCAN+rVV10's least direct gap, at the zone-boundary point k = (0, 0.5, 0), is forbidden or nearly so: its Kane energy 2|p|²/m is under 0.01 eV. No transition at that point up to 3.0 eV higher has a mean Kane energy of 1 eV.", "Some polarisation reaches 1 per μm at 1.60 eV, and each has done so by 2.38 eV. But they don't all reach it at once until 2.81 eV.", "Up to 9 eV, the mean ε₂, smoothed by 0.1 eV, has 6 peaks, of which the lowest in energy and the most prominent are 3.5 at 2.3 eV, 1.6 at 3.6 eV, 2.9 at 5.3 eV and 4.3 at 6.4 eV.", "Light of 589 nm lies above the direct gap, so the index there is the real part of a complex one, which we haven't tested and which can change fast with the wavelength. The mean index doesn't rise from 656 nm to 486, where it is 2.16 and 1.72, so it has no Abbe number.", "Sunlight (AM1.5G) offers 26.4 mA/cm² above the band gap of 1.57 eV, of which a film 500 nm thick on a mirror, with no reflection at its front, absorbs 16.3. With only the radiative loss of a perfect absorber with that gap, a film's efficiency would be 18.9%. That is as uncertain as the absorption near the edge.", "The shift exceeds the gap that it corrects, so the strength of the absorption near the edge is uncertain. Local fields, which are strong in a molecule or a molecular ion, would lower the index most along its bonds, and can halve the birefringence, though they hardly changed a carbonate's."]}, "run_times": {"this_property": ["HSE06 single point with band energies (70 atoms, 18 k-points, bands at 7 k-points): 1.9 min on 32 vCPUs (Intel Xeon).", "r²SCAN+rVV10 single point with independent-particle optics (70 atoms, 60 k-points, 290 bands, k·p interpolation between the k-points): 2.8 min on 16 vCPUs (Intel Xeon).", "r²SCAN+rVV10 single point with independent-particle optics (70 atoms, 60 k-points, 1 k-point for the optics, 84 empty bands): 43 s on 16 vCPUs (AMD EPYC).", "Together these used 1.9 vCPU-hours."]}}